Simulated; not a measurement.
{"formula": "Ag2HgSiTeSe3", "space_group": "Cm", "property": "Raman spectrum", "method": {"name": "harmonic modes at Γ, from force constants by displacements in r²SCAN+rVV10, and Born charges and Raman tensors by perturbation theory in r²SCAN, with Placzek's formula for a powder's areas at 532 nm and 300 K, off resonance", "program": "The DFT code, with our own scripts for the modes, their symmetries and their areas", "known_error": "In our tests on 40 insulators, half of 110 measured Raman lines were met within 1.4%, and nine in ten within 7%."}, "notes": ["Strongest means of largest area. Widths aren't calculated, and a narrow line may stand taller.", "Only a few kinds of bond are examined in naming a mode's motion, so it may also stretch others.", "Stability away from Γ wasn't calculated.", "The values leave out spin–orbit coupling.", "The remaining notes are on the crystal's structure and ground state.", "r²SCAN+rVV10 puts Cu's and Ag's filled d levels too high, so such a compound's gap is typically 0.6 to 1.1 eV too narrow, and can close."], "caution": "Some of these results are doubtful; see the notes after them.", "values": {"lines_allowed_by_symmetry": 21, "strongest_line_cm-1": null, "strongest_line_percent_of_area": null, "strongest_line_efficiency_1e-9_per_cm_per_sr": null, "total_efficiency_1e-9_per_cm_per_sr": null, "lines": [{"frequency_cm-1": 6, "symmetry": "A″", "area_percent_of_strongest": null, "kinetic_energy_and_motion": "Hg 45%, Ag 33%"}, {"frequency_cm-1": 24, "symmetry": "A′", "area_percent_of_strongest": null, "kinetic_energy_and_motion": "Hg 47%, Ag 31%"}, {"frequency_cm-1": 36, "symmetry": "A″", "area_percent_of_strongest": null, "kinetic_energy_and_motion": "Ag 71%, Se 25%"}, {"frequency_cm-1": 42, "symmetry": "A′", "area_percent_of_strongest": null, "kinetic_energy_and_motion": "Hg 53%, Ag 18%"}, {"frequency_cm-1": 55, "symmetry": "A′", "area_percent_of_strongest": null, "kinetic_energy_and_motion": "Ag 79%"}, {"frequency_cm-1": 60, "symmetry": "A″", "area_percent_of_strongest": null, "kinetic_energy_and_motion": "Ag 75%, Se 20%"}, {"frequency_cm-1": 97, "symmetry": "A″", "area_percent_of_strongest": null, "kinetic_energy_and_motion": "Se 36%, Ag 30%, Hg 21%"}, {"frequency_cm-1": 105, "symmetry": "A′", "area_percent_of_strongest": null, "kinetic_energy_and_motion": "Ag 36%, Te 29%, Se 17%"}, {"frequency_cm-1": 114, "symmetry": "A′", "area_percent_of_strongest": null, "kinetic_energy_and_motion": "Ag 37%, Se 28%, Te 17%"}, {"frequency_cm-1": 130, "symmetry": "A″", "area_percent_of_strongest": null, "kinetic_energy_and_motion": "Te 55%, Se 27%"}, {"frequency_cm-1": 143, "symmetry": "A′", "area_percent_of_strongest": null, "kinetic_energy_and_motion": "Te 58%, Se 24%"}, {"frequency_cm-1": 146, "symmetry": "A″", "area_percent_of_strongest": null, "kinetic_energy_and_motion": "Se 90%"}, {"frequency_cm-1": 157, "symmetry": "A′", "area_percent_of_strongest": null, "kinetic_energy_and_motion": "Se 80%"}, {"frequency_cm-1": 160, "symmetry": "A″", "area_percent_of_strongest": null, "kinetic_energy_and_motion": "Se 74%, Ag 17%"}, {"frequency_cm-1": 161, "symmetry": "A′", "area_percent_of_strongest": null, "kinetic_energy_and_motion": "Se 75%"}, {"frequency_cm-1": 178, "symmetry": "A′", "area_percent_of_strongest": null, "kinetic_energy_and_motion": "Se 71%, Ag 22%"}, {"frequency_cm-1": 185, "symmetry": "A″", "area_percent_of_strongest": null, "kinetic_energy_and_motion": "Se 69%, Ag 27%"}, {"frequency_cm-1": 202, "symmetry": "A′", "area_percent_of_strongest": null, "kinetic_energy_and_motion": "Se 86%"}, {"frequency_cm-1": 346, "symmetry": "A′", "area_percent_of_strongest": null, "kinetic_energy_and_motion": "Si 86%"}, {"frequency_cm-1": 372, "symmetry": "A″", "area_percent_of_strongest": null, "kinetic_energy_and_motion": "Si 83%, Se 17%; stretches Si–Se"}, {"frequency_cm-1": 414, "symmetry": "A′", "area_percent_of_strongest": null, "kinetic_energy_and_motion": "Si 84%, Se 16%; stretches Si–Se"}], "optical_modes_by_where_symmetry_allows_them": {"Raman and infrared": "12A′ + 9A″"}, "mean_electronic_permittivity": 9.49}, "structure": {"cell": {"a": 8.509, "b": 8.251, "c": 7.282, "beta": 124.3}, "sites": [["Ag", "4b", 0, 0.2202, 0], ["Hg", "2a", 0.4348, 0, 0.4897], ["Si", "2a", 0.9454, 0, 0.4789], ["Te", "2a", 0.3035, 0, 0.7594], ["Se", "2a", 0.828, 0, 0.6915], ["Se", "4b", 0.3619, 0.2784, 0.2511]], "relaxed_in": "r²SCAN+rVV10", "starting_structure": "a calculated one from the Open Quantum Materials Database"}, "ground_state": {"method": "r²SCAN+rVV10", "program": "dft", "energy_above_hull_meV_per_atom": 51, "magnetic_order": "none"}, "notes_on_the_results": {"notes": ["In r²SCAN+rVV10 the crystal has almost no gap, so any laser would be in resonance.", "In r²SCAN+rVV10 the least direct gap is only 0.36 eV, under our limit of 0.7 eV, below which a response of third order depends strongly on the gap, and may not be converged. So the lines' areas are unsettled, and nothing that rests on them counts as a value.", "Its lines under 50 cm⁻¹ aren't counted among the strongest, in the shares or in the efficiencies. They lie close to the laser's own line, and their areas go nearly as the inverse square of an unsure frequency. As calculated, and in percent of the strongest line above 50 cm⁻¹, those areas are 114 at 6, 230 at 24, 34 at 36 and 176 at 42 cm⁻¹.", "By the unsettled areas, the line of largest area above 50 cm⁻¹, at 202 cm⁻¹ and of symmetry A′, has an efficiency of 7892 × 10⁻⁹ per cm and steradian, and 26% of the area of all the transverse lines above 50 cm⁻¹. Together, they have 29903 × 10⁻⁹ per cm and steradian.", "The line at 143 cm⁻¹ is 88% as strong as the strongest, so a small error could make them change places.", "In the vibration at 202 cm⁻¹, with the largest move of an atom taken as 0.1 Å, the first-order changes of length include +0.07 to +0.08 Å for Si–Se (2.27 to 2.30 Å long), +0.09 Å for Si–Te (2.54 Å long), −0.06 to −0.03 Å for Ag–Se (2.59 to 2.67 Å long, and changing most at 2.60), −0.03 to −0.02 Å for Hg–Se (2.73 to 2.80 Å long, and changing most at 2.73) and −0.02 Å for Ag–Te (2.81 Å long).", "For the three strongest lines above 50 cm⁻¹ by the unsettled areas, the sites with at least 15% of the kinetic energy are: Se2 (56%) and Se1 (30%) in the A′ line at 202 cm⁻¹; Te (58%) and Se2 (19%) in the A′ line at 143 cm⁻¹; Se2 (35%), Ag (30%) and Hg (21%) in the A″ line at 97 cm⁻¹. An element's sites are numbered in the structure's order.", "With a least direct gap of only 0.36 eV in r²SCAN+rVV10, the Raman strengths are rough, and in our test a gap of 1.2 eV gave ZnO the wrong strongest line. They grow fast as a gap narrows, so any error in the gap shows in them, and a laser of 2.33 eV that is near the real gap, or above it, gives other strengths, by resonance.", "The lowest frequency is too near zero to tell whether the crystal would distort, since for such a vibration a real one under 20 cm⁻¹ can't be told from an imaginary one.", "The polar mode at 6 cm⁻¹ is so soft that a small error in the forces would move it far.", "Polar modes are given at their transverse frequencies, with only the Raman area that is scattered within about 15 cm⁻¹ of those. Their longitudinal and oblique waves scatter at other frequencies, up to 425 cm⁻¹, and are left out of the lines, the total and the shares.", "The remaining notes are on the crystal's structure and ground state.", "The crystal's relaxation moved far from the starting structure."]}, "run_times": {"this_property": ["r²SCAN+rVV10 finite-difference Γ-point phonons with their ground state, 2 runs (8 atoms): 3.6 min (180 k-points) and 15 min (800 k-points) on 16 vCPUs (AMD EPYC).", "r²SCAN DFPT permittivity and Born charges with their ground state (8 atoms, 180 k-points, further k-points of its own for the field's response): 2.0 min on 16 vCPUs (AMD EPYC).", "r²SCAN DFPT Raman tensors and χ⁽²⁾ with their ground state (8 atoms, 4×4×4 k-mesh, 294-point k-mesh for the density and further k-points of its own for the field's response): 20 min on 16 vCPUs (AMD EPYC).", "Together these used 11 vCPU-hours."]}}